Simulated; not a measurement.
{"formula": "Y2CSb", "space_group": "P6_3/mmc", "property": "Bader charges", "method": {"name": "r²SCAN, with Bader's analysis of the density", "program": "our DFT code", "known_error": "In our tests on over 100 crystals, our DFT code's and VASP's mean charges of an element differed by 0.01 e in the median, and by about 0.3 e at most, in perchlorates, where our DFT code's match a calculation with all the electrons."}, "notes": ["A Bader charge is not an oxidation state: in a salt it's usually smaller, and in an alloy it also counts how the atoms share the space.", "Our own script averages the atoms' charges, and gives any maximum of the density on a bond between two like atoms of a non-metal or metalloid to those atoms.", "Electrons between the atoms, as in an electride, count as an atom's unless the density has a maximum there.", "The values leave out spin–orbit coupling."], "structure": {"cell": {"a": 3.698, "c": 14.957}, "sites": [["Y", "4f", "1/3", "2/3", 0.5889], ["C", "2a", 0, 0, 0], ["Sb", "2c", "1/3", "2/3", 0.25]], "relaxed_in": "r²SCAN", "starting_structure": "a calculated one from the Alexandria database"}, "values": {"mean_charges_e": {"Y": 1.75, "C": -2.31, "Sb": -1.19}, "mean_basin_volumes_Å3": {"Y": 15.4, "C": 21.1, "Sb": 36.7}}, "ground_state": {"method": "r²SCAN", "program": "our DFT code", "energy_above_hull_meV_per_atom": 128, "magnetic_order": "none"}, "run_times": {"this_property": ["Our DFT code, r²SCAN single point with Bader charges (8 atoms, 676 k-points): 7 s on 4 vCPUs (AMD EPYC)."]}}